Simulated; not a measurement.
{"formula": "Fe8Si2B3", "space_group": "Pmmn", "property": "relaxed structure and formation energy", "method": {"name": "r²SCAN", "program": "dft", "known_error": "On magnetic metals in our tests, it missed measured formation enthalpies by 0.08 eV per atom and volumes by 2% on average. Its competing phases and elements may have used any of our builds. Put on one zero, their energies agreed within 0.13 meV per atom in nine of ten, but about one magnetic run in fifty ended in another state."}, "notes": ["A learned potential took the relaxation's first steps, and DFT finished it. No distortion of lower symmetry was looked for, except any that an order of spins or orbitals brings, so the crystal may be unstable against one.", "The hull is built from a list of measured and predicted phases of these elements, in the same method. Most of those were relaxed by a learned potential and then loosely by DFT, which in a few left the potential's cell as it was.", "In our tests the cohesive energies of 22 transition metals missed by 0.4 eV per atom on average, and a compound carries its elements' errors in proportion.", "The states at the Fermi level are averaged over about 0.1 eV.", "A label such as Fe1 counts that element's sites, in the structure's order.", "Our list of phases has no other structure of this formula, so none was compared.", "r²SCAN puts the magnetic metals Cr, Fe and Co too low in energy beside many of their compounds, so one that has been made can seem unstable, most of all where that element is among its competing phases. In our tests, the formation energies of CoSb, Co₂P, Zr₂Co, HfCo₂, FeGe, FeSi and Cr₃Si lay about 0.1 to 0.2 eV per atom above measured ones, but those of Pt's alloys with Cr or Fe (CrPt₃, FePt, FePt₃ and Fe₃Pt) lay about as far below.", "r²SCAN can give a metal moments that are too large, or that the real one lacks, and can choose the wrong order."], "values": {"formation_energy_eV_per_atom": -0.247, "energy_above_hull_meV_per_atom": 20, "cohesive_energy_eV_per_atom": 5.26, "band_gap_eV": 0.0, "states_at_fermi_level_per_eV_per_atom": 0.45, "unenhanced_sommerfeld_coefficient_mJ_per_K2_per_mol_of_atoms": 1.07, "density_g_per_cm3": 6.89, "volume_Å3_per_atom": 9.92, "magnetic_order": "ferromagnetic", "kind_of_order_is_decided_in_this_method": true, "net_moment_μB_per_formula_unit": 17.0, "dimensions_of_bonding": 3, "is_polar": false, "nearest_neighbours_Å": {"B–B": 1.77, "Fe–B": 2.08, "Fe–Si": 2.34}, "neighbours": {"Fe1": "1 B at 2.38 Å, 4 Si at 2.47 Å and 8 Fe (4 at 2.53, 2 at 2.61 and 2 at 2.91 Å)", "Fe2": "2 B at 2.08 Å (89° apart), 2 Si at 2.42 Å and 10 Fe at 2.55 to 2.91 Å", "Fe3": "3 B (2 at 2.17 and 1 at 2.25 Å), 3 Si (1 at 2.42 and 2 at 2.44 Å) and 9 Fe at 2.58 to 2.93 Å", "Fe4": "4 B (3 at 2.16 and 1 at 2.32 Å), 2 Si at 2.41 Å and 9 Fe at 2.47 to 2.93 Å", "Fe5": "3 B (2 at 2.08 and 1 at 2.10 Å), 1 Si at 2.34 Å and 10 Fe (8 at 2.47 to 2.58 and 2 at 2.91 Å)", "Si": "9 Fe at 2.34 to 2.47 Å", "B1": "9 Fe (6 at 2.08, 2 at 2.32 and 1 at 2.38 Å)", "B2": "2 B at 1.77 Å (111° apart) and 7 Fe at 2.10 to 2.25 Å"}, "shortest_distances_of_other_pairs_Å": {"Si–Si": 2.91}, "lowest_mixture_of_other_formulas": [{"formula": "Fe5SiB2", "space_group": "I4/mcm", "share_of_atoms": 0.923, "formation_energy_eV_per_atom": -0.266, "structure_is_from": "the Materials Project"}, {"formula": "FeSi", "space_group": "P2_13", "share_of_atoms": 0.077, "formation_energy_eV_per_atom": -0.276, "structure_is_from": "the Materials Project"}], "energy_above_that_mixture_meV_per_atom": 20}, "structure": {"origin_choice": 2, "cell": {"a": 2.91, "b": 14.718, "c": 6.023}, "sites": [["Fe", "2a", 0.25, 0.25, 0.0655], ["Fe", "2b", 0.25, 0.75, 0.2933], ["Fe", "4e", 0.25, 0.0301, 0.1955], ["Fe", "4e", 0.25, 0.1104, 0.6411], ["Fe", "4e", 0.25, 0.6628, 0.6654], ["Si", "4e", 0.25, 0.6216, 0.0413], ["B", "2a", 0.25, 0.25, 0.4611], ["B", "4e", 0.25, 0.5303, 0.5381]], "relaxed_in": "r²SCAN", "before_relaxation": {"source": "a guess, made by putting other elements into a known structure and scaling its cell", "space_group": "Pmmn", "origin_choice": 2, "cell": {"a": 2.878, "b": 14.333, "c": 5.943}, "sites": [["Fe", "2a", 0.25, 0.25, 0.074], ["Fe", "2b", 0.25, 0.75, 0.296], ["Fe", "4e", 0.25, 0.0225, 0.198], ["Fe", "4e", 0.25, 0.1053, 0.638], ["Fe", "4e", 0.25, 0.6631, 0.658], ["Si", "4e", 0.25, 0.625, 0.036], ["B", "2a", 0.25, 0.25, 0.437], ["B", "4e", 0.25, 0.525, 0.521]]}}, "notes_on_the_results": {"notes": ["The formation energy is relative to ferromagnetic bcc Fe, diamond Si and α-rhombohedral B."]}, "run_times": {"relaxation_and_ground_state": ["The learned potential PET-OMat, first guess at the structure, which DFT may not use (26 atoms): 14 s on 4 vCPUs (AMD EPYC).", "r²SCAN single point (26 atoms, 36 k-points, spin-polarised): 25 s on 4 vCPUs (AMD EPYC).", "r²SCAN single point, 58 runs: from 9 s (26 atoms, 180 k-points, light settings) to 69 s (26 atoms, 180 k-points, spin-polarised, light settings) on 16 vCPUs, summing to 31 min.", "r²SCAN relaxation, 6 runs (spin-polarised): from 51 s (26 atoms, 160 k-points, 7 steps) to 96 s (52 atoms, 80 k-points, 8 steps) on 16 vCPUs (AMD EPYC), summing to 7.2 min.", "r²SCAN single point (26 atoms, 160 k-points, spin-polarised, light settings): 97 s on 16 vCPUs (AMD EPYC).", "r²SCAN single point with band energies (26 atoms, 378 k-points, bands at 174 k-points, spin-polarised): 74 s on 16 vCPUs (AMD EPYC).", "Together these used 11 vCPU-hours."]}}